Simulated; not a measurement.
{"material": "amorphous SiO₂/largely crystalline HfO₂ with an oxide layer of 50% Ge and 50% Pm", "family": "dipole layers between amorphous silica and largely crystalline hafnia", "design": {"dopant": "Pm", "codopant": "Ge", "share": 50}, "added_cations_1e14_per_cm2": {"Ge": 3.63, "Pm": 3.63}, "method": "Learned potentials made this structure. NEP89 quenched the two films, and PET-MAD relaxed them, and then, with every mass set to 25 u, melted the middle of the stack at 5000 K, held it at 3200 K for 4.5 ps, cooled it to 1400 K in 9 ps and then to 100 K, and relaxed it. r²SCAN in our DFT code at 500 eV (PAW, Γ point, dipole correction) then relaxed it for up to 12 steps, towards 0.12 eV/Å. Atoms tagged 0 stayed where the potentials put them, and those tagged 2 moved as one body. The undoped stacks' and crystalline oxides' values were calculated beforehand in our DFT code, with the same PAW files. A threshold shift is the vacuum step of a blank, which is the same stack with a layer of HfO₂, less this stack's. The learned potential is poor for open 4f shells, so it melted La in place of Pm, and only the DFT relaxation tells the two apart. There Pm is trivalent, with its 4f electrons held in the core, so their levels are left out of the gap.", "check_against_measurements": "This method missed its check: for six elements, differences between mean shifts were 0.32 V off, where 0.25 was allowed and predicting no change gives 0.44. That supports a large change's direction, and not its size. The other quantities are unchecked. No measured shift was compared for Ge. No measured shift was compared for Pm.", "limits": "There is no silicon channel, gate metal or fixed charge, and the layer was put at the interface by hand. The potentials have no explicit long-range electrostatics. PET-MAD's energies favour large dipoles more than r²SCAN's do, so it probably exaggerates differences between layers. The slab's free faces can set its gap. The melt's height is fixed by an assumed volume for each oxide, which the added thickness mostly repeats.", "note": "This is one small glass. Its step scatters from glass to glass by 0.6 to 1.2 V, depending on the layer, so only the mean of many is a prediction. A state's shares are as our DFT code divides it among the atoms, and another division would give other shares.", "caution": "Some of these results are doubtful; see the notes after them.", "zero_of_the_shifts": "The blank only adds HfO₂ to HfO₂, which should shift nothing, yet its vacuum step lies 0.26 ± 0.05 V from that of the stack with no layer, for an unknown cause. So the zero of these shifts is unsure by about that much, and those from the blank were mostly more negative than the measured ones. This layer's mean shift is negative from the blank and positive from the stack with no layer, so the calculation doesn't show which way it moves a threshold.", "threshold_shift_of_all_cells_V": {"mean": -0.233, "standard_error": 0.072, "cells": 126, "mean_from_the_stack_with_no_layer": 0.036}, "r2SCAN": {"vacuum_step_hafnia_less_silica_eV": -0.732, "slab_gap_eV": 4.106, "highest_filled_state_shares": {"O": 0.96, "Si": 0.0, "Hf": 0.04, "Pm": 0.0, "Ge": 0.0}, "lowest_empty_state_shares": {"O": 0.57, "Si": 0.03, "Hf": 0.17, "Pm": 0.12, "Ge": 0.12}, "threshold_shift_V": -0.498, "largest_force_left_eV_per_angstrom": 0.081, "dopants": {"Ge": {"effective_coordination_number": 4.13, "oxygen_bond_angstrom": 1.766, "share_of_its_oxygens_on_Si": 0.12, "share_of_its_oxygens_on_Hf": 0.56}, "Pm": {"effective_coordination_number": 5.01, "oxygen_bond_angstrom": 2.32, "share_of_its_oxygens_on_Si": 0.2, "share_of_its_oxygens_on_Hf": 0.6}}, "Si_O_Si_bridges": 45, "oxygens_on_one_Si": 6, "O_O_bonds": 0}, "structure_from_the_learned_potentials": {"cell_angstrom": [10.5, 10.5, 29.0], "elements": "O Si O O Si Si O O O O O Si O Si O Si O O Si O O O O Si Si O Si O Si O Si O O O Si Si O O Si O O O Si O Si O Si Si Si O O O Si Si O O O Si O O O O O O O Si O O O O O O O O O Hf Hf O O O O O O O O Hf O O O O O O O Hf O O O O O O Hf Hf O O O O Hf O Hf Hf O O O Hf Hf O O O O Hf O O O Hf O Hf O O O Hf Hf Hf O Hf O Hf O Hf Hf Hf Hf O O Hf O O O Pm O Pm O O Ge O O O Ge O Ge O Pm Ge O O O Pm", "tags": "1000001100100110001011011011110010101011100100010011000011100010000010102122111222221221122212122111122111111221111212211121222222222211112211111111111111111111111111", "positions_angstrom": [[8.338, 9.476, 9.542], [5.124, 1.172, 6.121], [5.323, 3.706, 8.459], [8.865, 1.651, 5.824], [7.66, 2.62, 6.343], [10.136, 1.412, 6.794], [7.38, 1.159, 13.49], [3.908, 0.416, 10.167], [8.237, 4.099, 6.091], [4.528, 6.225, 8.465], [9.544, 5.424, 12.042], [8.641, 9.618, 7.951], [7.549, 8.554, 5.1], [4.602, 1.515, 11.07], [3.61, 2.715, 11.403], [0.167, 6.698, 8.485], [8.772, 8.165, 7.249], [3.753, 8.69, 8.926], [2.914, 9.998, 9.308], [9.89, 0.076, 7.673], [9.219, 3.162, 10.41], [4.943, 0.991, 12.551], [0.75, 8.021, 7.689], [8.921, 6.452, 10.913], [0.703, 10.483, 11.266], [2.434, 0.303, 7.985], [7.271, 8.813, 10.554], [8.032, 7.683, 11.495], [2.487, 3.758, 10.898], [3.292, 4.654, 9.856], [5.025, 7.752, 8.51], [9.002, 6.321, 5.281], [5.968, 1.913, 10.236], [10.246, 2.674, 7.823], [7.516, 2.704, 14.002], [6.013, 2.256, 8.656], [8.919, 2.809, 14.794], [3.163, 4.462, 7.062], [10.403, 2.437, 9.551], [2.042, 4.558, 12.234], [6.674, 9.76, 11.711], [3.552, 1.296, 5.741], [1.809, 5.321, 6.76], [1.488, 1.015, 12.24], [9.44, 5.14, 6.309], [1.423, 5.681, 8.313], [2.34, 0.419, 6.375], [8.544, 4.201, 11.423], [8.935, 7.883, 5.641], [7.305, 10.165, 7.227], [1.698, 9.607, 10.278], [7.658, 3.601, 12.62], [4.047, 4.688, 8.454], [1.264, 8.144, 6.14], [5.156, 1.198, 7.759], [0.493, 4.634, 6.039], [6.146, 8.044, 9.676], [6.224, 0.129, 13.045], [7.377, 6.195, 15.26], [9.471, 5.82, 7.787], [0.996, 1.225, 5.969], [10.416, 8.448, 5.236], [1.28, 3.134, 10.028], [2.024, 6.709, 5.893], [6.22, 2.295, 5.631], [6.49, 9.203, 6.178], [7.465, 2.416, 7.947], [5.609, 8.139, 7.034], [10.099, 7.018, 9.959], [2.268, 9.375, 5.853], [10.388, 0.927, 10.151], [5.518, 10.246, 5.444], [4.446, 5.012, 23.85], [3.029, 2.97, 17.653], [6.931, 10.261, 22.083], [8.406, 3.261, 23.47], [4.276, 6.606, 19.881], [5.636, 8.589, 20.228], [3.106, 8.453, 19.831], [1.681, 3.258, 22.084], [4.448, 8.51, 23.847], [6.928, 3.262, 22.087], [9.653, 3.27, 21.882], [4.449, 1.511, 23.847], [8.44, 2.604, 17.663], [5.816, 5.012, 22.377], [4.406, 10.263, 21.89], [2.94, 10.201, 17.843], [0.413, 10.278, 18.238], [1.681, 6.758, 22.086], [2.006, 1.506, 23.897], [9.701, 1.513, 23.836], [5.587, 2.914, 17.988], [0.567, 5.008, 22.369], [5.545, 10.17, 18.06], [7.26, 8.512, 23.898], [2.005, 5.006, 23.899], [0.373, 1.455, 20.169], [3.132, 5.104, 19.261], [5.594, 1.437, 20.15], [4.051, 9.874, 16.106], [0.57, 8.507, 22.367], [4.402, 6.763, 21.892], [5.428, 4.958, 20.282], [0.273, 5.034, 20.331], [0.411, 3.306, 18.357], [6.967, 1.43, 18.576], [3.222, 3.56, 14.587], [9.519, 10.279, 19.785], [0.571, 1.507, 22.366], [7.261, 1.51, 23.897], [8.364, 8.414, 20.03], [9.86, 7.548, 15.442], [1.528, 1.592, 18.384], [4.246, 3.313, 19.546], [2.006, 8.509, 23.898], [2.441, 9.681, 15.005], [6.93, 6.761, 22.088], [1.683, 10.259, 22.081], [4.657, 3.164, 16.125], [9.751, 4.876, 16.458], [1.851, 6.02, 14.649], [9.699, 5.013, 23.843], [9.488, 3.401, 19.789], [9.701, 8.51, 23.838], [8.407, 6.759, 23.471], [4.401, 3.266, 21.892], [9.653, 6.762, 21.882], [7.259, 5.011, 23.9], [3.151, 3.257, 23.476], [8.407, 10.26, 23.468], [5.818, 1.51, 22.376], [9.656, 10.262, 21.882], [3.153, 10.257, 23.474], [0.386, 8.616, 20.232], [1.553, 8.571, 18.54], [3.072, 1.526, 19.77], [6.974, 8.516, 18.637], [3.153, 6.757, 23.476], [5.819, 8.512, 22.375], [4.22, 10.26, 19.695], [8.057, 10.215, 18.25], [0.448, 6.888, 18.277], [9.516, 6.602, 19.723], [4.26, 5.161, 16.389], [6.271, 3.142, 14.929], [4.174, 1.256, 15.628], [6.174, 7.25, 13.752], [4.38, 6.006, 13.313], [1.665, 5.084, 17.253], [8.312, 1.582, 20.028], [5.765, 9.627, 14.196], [2.96, 5.079, 13.692], [8.279, 7.127, 17.797], [0.602, 2.135, 16.192], [2.836, 7.356, 17.315], [8.791, 6.427, 16.236], [5.458, 6.997, 18.239], [9.587, 3.052, 16.414], [0.016, 9.386, 12.239], [2.031, 1.521, 14.289], [4.429, 6.792, 16.831], [7.818, 5.32, 10.43], [8.374, 4.986, 19.536], [4.984, 8.004, 15.755], [0.884, 8.07, 13.964]]}, "structure_after_r2SCAN": {"cell_angstrom": [10.5, 10.5, 29.0], "elements": "O Si O O Si Si O O O O O Si O Si O Si O O Si O O O O Si Si O Si O Si O Si O O O Si Si O O Si O O O Si O Si O Si Si Si O O O Si Si O O O Si O O O O O O O Si O O O O O O O O O Hf Hf O O O O O O O O Hf O O O O O O O Hf O O O O O O Hf Hf O O O O Hf O Hf Hf O O O Hf Hf O O O O Hf O O O Hf O Hf O O O Hf Hf Hf O Hf O Hf O Hf Hf Hf Hf O O Hf O O O Pm O Pm O O Ge O O O Ge O Ge O Pm Ge O O O Pm", "tags": "1000001100100110001011011011110010101011100100010011000011100010000010102122111222221221122212122111122111111221111212211121222222222211112211111111111111111111111111", "positions_angstrom": [[8.344, 9.467, 9.539], [5.124, 1.172, 6.121], [5.323, 3.706, 8.459], [8.865, 1.651, 5.824], [7.66, 2.62, 6.343], [10.136, 1.412, 6.794], [7.526, 1.103, 13.272], [3.874, 0.397, 10.184], [8.237, 4.099, 6.091], [4.528, 6.225, 8.465], [9.525, 5.345, 11.943], [8.641, 9.618, 7.951], [7.549, 8.554, 5.1], [4.582, 1.513, 11.052], [3.578, 2.703, 11.387], [0.167, 6.698, 8.485], [8.772, 8.165, 7.249], [3.753, 8.69, 8.926], [2.9, 9.985, 9.3], [9.89, 0.076, 7.673], [9.178, 3.127, 10.297], [4.984, 0.983, 12.513], [0.75, 8.021, 7.689], [8.925, 6.423, 10.868], [0.666, 10.418, 11.181], [2.434, 0.303, 7.985], [7.282, 8.771, 10.519], [8.016, 7.635, 11.468], [2.455, 3.738, 10.852], [3.272, 4.629, 9.824], [5.025, 7.752, 8.51], [9.002, 6.321, 5.281], [5.954, 1.891, 10.223], [10.246, 2.674, 7.823], [7.635, 2.661, 13.774], [6.013, 2.256, 8.656], [9.082, 2.835, 14.438], [3.163, 4.462, 7.062], [10.391, 2.397, 9.519], [1.998, 4.624, 12.114], [6.61, 9.661, 11.67], [3.552, 1.296, 5.741], [1.809, 5.321, 6.76], [1.497, 0.947, 12.087], [9.44, 5.14, 6.309], [1.423, 5.681, 8.313], [2.34, 0.419, 6.375], [8.502, 4.18, 11.275], [8.935, 7.883, 5.641], [7.305, 10.165, 7.227], [1.656, 9.538, 10.192], [7.562, 3.556, 12.397], [4.047, 4.688, 8.454], [1.264, 8.144, 6.14], [5.156, 1.198, 7.759], [0.493, 4.634, 6.039], [6.16, 8.007, 9.652], [6.29, 0.136, 12.962], [7.505, 6.173, 14.76], [9.471, 5.82, 7.787], [0.996, 1.225, 5.969], [10.416, 8.448, 5.236], [1.262, 3.091, 9.996], [2.024, 6.709, 5.893], [6.22, 2.295, 5.631], [6.49, 9.203, 6.178], [7.465, 2.416, 7.947], [5.609, 8.139, 7.034], [10.103, 7.037, 9.949], [2.268, 9.375, 5.853], [10.344, 0.884, 10.094], [5.518, 10.246, 5.444], [4.566, 4.932, 23.324], [3.071, 2.925, 17.233], [7.051, 10.181, 21.557], [8.526, 3.182, 22.944], [4.338, 6.546, 19.355], [5.757, 8.515, 19.702], [3.2, 8.417, 19.44], [1.801, 3.178, 21.558], [4.569, 8.43, 23.321], [7.048, 3.183, 21.561], [9.773, 3.19, 21.356], [4.569, 1.431, 23.321], [8.506, 2.572, 17.194], [5.936, 4.932, 21.851], [4.526, 10.184, 21.364], [3.025, 10.134, 17.43], [0.499, 10.184, 17.746], [1.801, 6.678, 21.56], [2.126, 1.426, 23.371], [9.821, 1.434, 23.31], [5.652, 2.839, 17.588], [0.688, 4.929, 21.843], [5.617, 10.033, 17.49], [7.38, 8.433, 23.372], [2.126, 4.926, 23.373], [0.482, 1.423, 19.636], [3.181, 5.0, 18.862], [5.728, 1.302, 19.655], [4.257, 9.813, 15.72], [0.691, 8.428, 21.841], [4.522, 6.684, 21.366], [5.512, 4.902, 19.766], [0.382, 4.933, 19.777], [0.423, 3.234, 17.74], [7.088, 1.374, 18.084], [3.242, 3.492, 14.277], [9.606, 10.201, 19.266], [0.691, 1.428, 21.84], [7.382, 1.431, 23.371], [8.482, 8.343, 19.52], [9.949, 7.56, 15.024], [1.639, 1.487, 17.905], [4.317, 3.257, 19.117], [2.126, 8.43, 23.372], [2.552, 9.617, 14.671], [7.05, 6.681, 21.562], [1.804, 10.179, 21.555], [4.714, 3.076, 15.773], [9.942, 4.863, 16.002], [2.042, 6.08, 14.503], [9.819, 4.934, 23.317], [9.562, 3.336, 19.278], [9.821, 8.43, 23.312], [8.527, 6.68, 22.945], [4.521, 3.187, 21.366], [9.774, 6.682, 21.356], [7.379, 4.931, 23.374], [3.272, 3.177, 22.95], [8.527, 10.18, 22.942], [5.938, 1.431, 21.85], [9.777, 10.182, 21.356], [3.273, 10.178, 22.947], [0.481, 8.538, 19.736], [1.67, 8.504, 18.11], [3.182, 1.443, 19.309], [7.093, 8.425, 18.13], [3.273, 6.678, 22.95], [5.939, 8.432, 21.849], [4.33, 10.187, 19.212], [8.14, 10.149, 17.761], [0.573, 6.828, 17.789], [9.619, 6.523, 19.204], [4.281, 5.047, 16.006], [6.398, 3.025, 14.723], [4.227, 1.197, 15.263], [6.192, 7.25, 13.432], [4.493, 5.913, 13.0], [1.793, 5.056, 16.881], [8.42, 1.506, 19.542], [5.884, 9.657, 14.153], [3.054, 5.076, 13.495], [8.398, 7.029, 17.306], [0.707, 1.914, 15.754], [3.033, 7.174, 17.136], [8.932, 6.36, 15.74], [5.635, 6.874, 17.75], [9.797, 3.014, 16.066], [-0.028, 9.31, 12.118], [2.159, 1.426, 14.072], [4.54, 6.663, 16.407], [7.826, 5.337, 10.292], [8.454, 4.92, 19.066], [4.924, 7.843, 15.253], [1.054, 8.103, 13.742]]}, "notes_on_the_results": {"known_limit": "Where our DFT code holds a lanthanide's 4f shell in the core, it uses pslibrary's PAW files with an added f projector. That projector was set by agreement with VASP, so a repeat in VASP isn't wholly independent. "}, "run_times": ["melt and quench of 2 cells with the learned potential PET-MAD, 64 runs (166 atoms): 2,229 to 7,440 s each on 4 vCPUs (AMD EPYC, Intel Xeon).", "r²SCAN relaxation in our DFT code, 127 runs (166 atoms): 146 to 2,264 s each on 16 vCPUs (AMD EPYC, Intel Xeon).", "HSE06 single point in our DFT code, 4 runs (166 atoms): 524 to 1,050 s each on 16 vCPUs (AMD EPYC, Intel Xeon)."]}